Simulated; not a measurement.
{"formula": "Na2CoO3", "space_group": "C2/m", "property": "altermagnetism and spin splitting", "method": {"name": "r²SCAN+U (U = 2.3 eV on Co)", "program": "dft", "known_error": "Its classing of a given order agreed with a second analysis for all 137 antiferromagnets in our tests, so it is as sure as the calculated order and structure."}, "notes": ["The remaining notes are on the crystal's structure and ground state.", "In our tests on oxides, the gap in r²SCAN with a U missed measured ones by 0.5 eV on average, and was about as often too wide as too narrow.", "r²SCAN+U can choose the wrong magnetic order, or give one to a crystal that really has none."], "structure": {"cell": {"a": 5.151, "b": 8.874, "c": 5.576, "beta": 108.92}, "sites": [["Na", "2a", 0, 0, 0], ["Na", "2d", 0, 0.5, 0.5], ["Na", "4g", 0, 0.344, 0], ["Co", "4h", 0, 0.1711, 0.5], ["O", "4i", 0.1894, 0, 0.6973], ["O", "8j", 0.2502, 0.1916, 0.3008]], "relaxed_in": "r²SCAN+U (U = 2.3 eV on Co)", "starting_structure": "a calculated one from the Alexandria database"}, "values": {"is_altermagnet": false, "largest_spin_moment_within_a_sphere_μB": 1.0}, "ground_state": {"method": "r²SCAN+U", "program": "dft", "energy_above_hull_meV_per_atom": 43, "magnetic_order": "antiferromagnetic"}, "notes_on_the_results": {"notes": ["In the calculated order, spins are opposed in all of the Co–Co pairs at 2.93 Å and in all at 3.04 Å. The real crystal's pattern can be another.", "It isn't an altermagnet, since an inversion takes one spin's atoms to the other's, which makes the two spins' bands the same at every k-point. None of the orders that were searched is one."]}}